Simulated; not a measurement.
{"formula": "MnSb2S4", "space_group": "C2/m", "property": "infrared spectrum", "method": {"name": "r²SCAN+rVV10, from the harmonic vibrations at Γ and the Born charges, with those charges from Berry phases, and with the electronic permittivity in HSE06", "program": "dft", "known_error": "In our tests of r²SCAN on 200 measured infrared and Raman lines of 41 crystals, half of the frequencies were within 1.6% and nine in ten within 7%, soft ones worst, but no intensity was compared with a measurement; none of those tests was on a magnet."}, "notes": ["In our tests HSE06's electronic permittivity was 5% below the measured one in MnO, and 7 to 25% below PBEsol+U's in four oxides.", "By symmetry, the optical modes are 6Ag + 3Bg, seen in Raman spectra alone; and 3Au + 6Bu, seen in infrared spectra alone.", "Only a few kinds of bond are examined in naming a mode's motion, so it may also stretch others.", "The magnetic order has less symmetry than the atoms, and the modes are averaged over its domains, so any splitting that it causes is left out.", "The lines are at their harmonic, transverse frequencies. Stability away from Γ wasn't calculated. Intensities are areas, averaged over directions and for a mole of the formula as it's written. A relative one has the largest as 100, and is null where symmetry forbids the line. Brackets give the direction of the field that is absorbed. Only the main shares of the kinetic energy are given.", "The values leave out spin–orbit coupling.", "The remaining notes are on the crystal's structure and ground state.", "A crystal with this formula and space group has been made, but this one began from another, predicted structure, and needn't have the same arrangement of atoms.", "A non-collinear magnetic order, of which none was calculated, may be lower.", "Without a U, the gap in r²SCAN+rVV10 of a compound with moments on an open d shell can be several times too narrow.", "r²SCAN+rVV10 can choose the wrong magnetic order, or give one to a crystal that really has none."], "structure": {"cell": {"a": 12.422, "b": 3.788, "c": 7.92, "beta": 108.21}, "sites": [["Mn", "2a", 0, 0, 0], ["Sb", "4i", 0.2446, 0, 0.7578], ["S", "4i", 0.136, 0, 0.3152], ["S", "4i", 0.3776, 0, 0.0659]], "relaxed_in": "r²SCAN+rVV10", "starting_structure": "a guess, made by putting other elements into another crystal's structure, and relaxing or resizing it with learned potentials"}, "values": {"infrared_active_lines": 9, "strongest_line_cm-1": 165, "its_intensity_km_per_mol": 1676, "total_intensity_km_per_mol": 3888, "highest_polar_longitudinal_frequency_cm-1": 342, "lines": [{"frequency_cm-1": 58, "symmetry": "Bg", "relative_intensity": null, "raman_active": true, "kinetic_energy": "Sb 94%"}, {"frequency_cm-1": 75, "symmetry": "Ag", "relative_intensity": null, "raman_active": true, "kinetic_energy": "Sb 84%, S 16%"}, {"frequency_cm-1": 87, "symmetry": "Bu (⊥ b)", "relative_intensity": 13, "raman_active": false, "kinetic_energy": "Mn 45%, Sb 29%, S 26%"}, {"frequency_cm-1": 95, "symmetry": "Au (∥ b)", "relative_intensity": 17, "raman_active": false, "kinetic_energy": "Mn 43%, Sb 34%, S 22%"}, {"frequency_cm-1": 109, "symmetry": "Ag", "relative_intensity": null, "raman_active": true, "kinetic_energy": "Sb 81%, S 19%"}, {"frequency_cm-1": 162, "symmetry": "Bu (⊥ b)", "relative_intensity": 25, "raman_active": false, "kinetic_energy": "Mn 81%", "motion": "stretches Mn–S"}, {"frequency_cm-1": 165, "symmetry": "Au (∥ b)", "relative_intensity": 100, "raman_active": false, "kinetic_energy": "S 57%, Mn 37%", "motion": "stretches Mn–S"}, {"frequency_cm-1": 182, "symmetry": "Ag", "relative_intensity": null, "raman_active": true, "kinetic_energy": "S 96%", "motion": "stretches Mn–S"}, {"frequency_cm-1": 187, "symmetry": "Bu (⊥ b)", "relative_intensity": 16, "raman_active": false, "kinetic_energy": "S 66%, Mn 18%, Sb 15%", "motion": "stretches Mn–S"}, {"frequency_cm-1": 190, "symmetry": "Bg", "relative_intensity": null, "raman_active": true, "kinetic_energy": "S 99%"}, {"frequency_cm-1": 217, "symmetry": "Bg", "relative_intensity": null, "raman_active": true, "kinetic_energy": "S 94%", "motion": "stretches Sb–S"}, {"frequency_cm-1": 227, "symmetry": "Au (∥ b)", "relative_intensity": 3, "raman_active": false, "kinetic_energy": "S 91%", "motion": "stretches Mn–S and Sb–S"}, {"frequency_cm-1": 233, "symmetry": "Bu (⊥ b)", "relative_intensity": 22, "raman_active": false, "kinetic_energy": "S 68%, Mn 27%", "motion": "stretches Mn–S"}, {"frequency_cm-1": 267, "symmetry": "Ag", "relative_intensity": null, "raman_active": true, "kinetic_energy": "S 100%", "motion": "stretches Mn–S"}, {"frequency_cm-1": 274, "symmetry": "Bu (⊥ b)", "relative_intensity": 27, "raman_active": false, "kinetic_energy": "S 83%, Sb 15%", "motion": "stretches Sb–S"}, {"frequency_cm-1": 285, "symmetry": "Ag", "relative_intensity": null, "raman_active": true, "kinetic_energy": "S 82%, Sb 18%", "motion": "stretches Sb–S"}, {"frequency_cm-1": 300, "symmetry": "Ag", "relative_intensity": null, "raman_active": true, "kinetic_energy": "S 87%", "motion": "stretches Sb–S"}, {"frequency_cm-1": 322, "symmetry": "Bu (⊥ b)", "relative_intensity": 8, "raman_active": false, "kinetic_energy": "S 82%, Sb 17%", "motion": "stretches Sb–S"}]}, "ground_state": {"method": "r²SCAN+rVV10", "program": "dft", "energy_above_hull_meV_per_atom": 13, "magnetic_order": "antiferromagnetic"}, "notes_on_the_results": {"notes": ["The Born charges, as means over directions and each element's atoms, are 2.64 for Mn, 3.83 for Sb and −2.57 for S. A line's dipole needn't follow from the mean Born charges, since their principal values run from 1.16 to 4.00 for Mn, from 1.80 to 5.37 for Sb and from −3.95 to −1.61 for S.", "The remaining notes are on the crystal's structure and ground state.", "Another structure of this formula, a measured one (COD 9011491) in space group Pnma, lies 11 meV per atom below the crystal."]}, "run_times": {"this_property": ["r²SCAN+rVV10 finite-difference Γ-point phonons with their ground state (14 atoms, 75 k-points, spin-polarised): 6.3 min on 16 vCPUs (Intel Xeon).", "r²SCAN+rVV10 single point with Berry-phase polarisation, 22 runs (14 atoms, 150 k-points, spin-polarised): 20 to 72 s each on 16 vCPUs (Intel Xeon), summing to 21 min.", "HSE06 single point (14 atoms, 36 k-points, spin-polarised): 40 s on 16 vCPUs (Intel Xeon).", "HSE06 DFPT permittivity and Born charges with their ground state (14 atoms, 36 k-points, further k-points of its own for the field's response, spin-polarised): 12 min on 32 vCPUs (Intel Xeon).", "Together these used 14 vCPU-hours."]}}